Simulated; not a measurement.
{"formula": "Zn2PN3", "space_group": "Cmc2_1", "property": "an insulator's gap by GW with its levels iterated, and r²SCAN's screening held", "method": {"name": "evGW₀, starting from the crystal as relaxed in r²SCAN", "program": "VASP 6.6.1; our DFT code", "as_run": ["evGW₀, by VASP on top of our DFT code's G₀W₀, on the structure that r²SCAN relaxed in our DFT code, without spin–orbit coupling or phonons. The levels in G are iterated, while the orbitals and the screening stay r²SCAN's. G₀W₀'s gap includes the effect of the self-energy's off-diagonal terms."], "by_quantity": ["band gap, least direct gap: evGW₀"], "in_general": "The quasiparticle levels are put back into the Green's function until they reproduce themselves, while the orbitals and the screening stay r²SCAN's. That suits s and p semiconductors, and fails where r²SCAN's bands are poor. Spin–orbit coupling and phonons are left out. On nine simple solids it missed measured gaps, with phonons' effect removed, by 0.1 eV on average and 0.4 at worst. Those tests extrapolated the basis, where this calculation takes our DFT code's correction for it, and their errors needn't hold where compact d or f levels form a band edge. None of these tests had the self-energy's off-diagonal terms. Our DFT code calculates the first step and VASP the further cycles. Our own scripts extrapolate the first step in k-points, apply our DFT code's correction for the incomplete basis and the effect of its off-diagonal terms, add the cycles' change, and interpolate onto denser bands."}, "caution": "Some of these results are doubtful; see the notes after them.", "values": {"band_gap_by_evGW₀_in_eV": 4.8, "least_direct_gap_by_evGW₀_in_eV": 5.67}, "structure": {"cell": {"a": 9.329, "b": 5.448, "c": 4.931}, "sites": [["Zn", "8b", 0.165, 0.1593, 0], ["P", "4a", 0, 0.3401, 0.4871], ["N", "4a", 0, 0.3811, 0.8335], ["N", "8b", 0.1445, 0.1958, 0.4043]], "relaxed_in": "r²SCAN", "starting_structure": "a calculated one from the Materials Project"}, "notes_on_the_results": {"notes": ["evGW₀, by VASP on top of our DFT code's G₀W₀, on the structure that r²SCAN relaxed in our DFT code, without spin–orbit coupling or phonons. The levels in G are iterated, while the orbitals and the screening stay r²SCAN's. G₀W₀'s gap includes the effect of the self-energy's off-diagonal terms.", "Band gap by evGW₀: 4.80 eV, indirect, from a point near k = (1, 0.32, 0) to Γ. The least direct gap is 5.67 eV, at Γ. Here k is in the reciprocal axes of the conventional cell.", "Between the two edge states r²SCAN gives a gap of 3.12 eV, one step of GW from it gives 4.56 and evGW₀ gives 4.80.", "One step keeps only the share Z of the correction, 0.79 at the top and 0.83 at the bottom.", "Convergence: the first step is our DFT code's, extrapolated in its k-mesh, and with that program's own correction for its incomplete basis, which VASP's cycles lack. The first step also has the self-energy's off-diagonal terms, which let the bands mix and change its gap by −0.06 eV. The cycles lack those too. What the cycles add to it is VASP's, on 32 k-points with the screening cut off at 100 eV. The numerical error is about ±0.26 eV, its largest part from the first step. That error's share from the basis isn't measured for this crystal, but is taken as 40% of G₀W₀'s correction for it, and at least 0.25 eV, with more for the cycles.", "The compact d levels of Zn converge very slowly with the basis in GW, so where they form a band edge, the gap rests on our DFT code's correction for that basis, and may be off by a few tenths of an eV. But its accuracy isn't established for Zn, where the error may be larger. Where r²SCAN mixes Zn's filled 3d levels into the valence top, the off-diagonal terms can undo part of that and raise the top, though no second code has checked by how much. The weights Z, the gaps between the same states and any remark on the bands' order are for the states before they mix.", "The self-energy's off-diagonal terms, which G₀W₀ usually leaves out, are included here. They change its band gap by −0.06 eV, and that figure may be off by an amount that isn't measured for this crystal."], "on_the_method": {"caveats": ["The compact d levels of Zn converge very slowly with the basis in GW, so where they form a band edge, the gap rests on our DFT code's correction for that basis, and may be off by a few tenths of an eV. But its accuracy isn't established for Zn, where the error may be larger.", "The self-energy's off-diagonal terms, which G₀W₀ usually leaves out, are included here. They change its band gap by −0.06 eV, and that figure may be off by an amount that isn't measured for this crystal.", "The numerical error is about ±0.26 eV, its largest part from the first step. That error's share from the basis isn't measured for this crystal, but is taken as 40% of G₀W₀'s correction for it, and at least 0.25 eV, with more for the cycles."], "uncertainty_of_the_calculation": {"band gap": "0.26 eV"}}}, "run_times": {"this_calculation": ["Our DFT code, G₀W₀@r²SCAN quasiparticle energies with their ground state, 2 runs (12 atoms, 329 bands, 100 eV screening cutoff): 14 s (32 k-points) and 28 s (64 k-points) on 4 vCPUs (AMD EPYC).", "Our DFT code, G₀W₀@r²SCAN quasiparticle energies without the basis correction, with their ground state (12 atoms, 64 k-points, 329 bands, 100 eV screening cutoff): 63 s on 4 vCPUs (Intel Xeon).", "Our DFT code, G₀W₀@r²SCAN quasiparticle energies with the basis correction, with their ground state (12 atoms, 64 k-points, 226 bands, 100 eV screening cutoff): 68 s on 4 vCPUs (Intel Xeon).", "Our DFT code, G₀W₀@r²SCAN quasiparticle energies with the basis correction and off-diagonal terms, with their ground state (12 atoms, 64 k-points, 226 bands, 100 eV screening cutoff): 4.6 min on 4 vCPUs (Intel Xeon).", "Our DFT code, r²SCAN single point with band energies (12 atoms, 72 k-points, bands at 13 k-points): 7 s on 4 vCPUs (Intel Xeon 6975P-C)."]}}